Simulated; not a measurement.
{"formula": "NbCr2", "space_group": "Fd-3m", "property": "surface energy and work function", "of": {"face": "(1 1 0)", "terminations": ["Cr, with NbCr at 1.22 Å beneath it as cut", "NbCr, with Cr at 1.22 Å beneath it as cut"]}, "method": {"name": "r²SCAN on a slab", "program": "dft", "known_error": "In our r²SCAN tests, work functions were 0.2 eV too low on average and up to 0.7 (37 faces of 16 crystals), and five elements' mean surface energies within 21% of measurement; compounds' are untested."}, "notes": ["The slab has no spin, so any moment that Cr would take up at the face is left out.", "The surface stress is rough: in our test on one face of a metal, it went from 0.8 to 1.9 N/m with the mesh and the thickness.", "The cut breaks 41.4 Nb–Cr (2.87 Å), 17.8 Cr–Cr (2.44 Å) and 5.9 Nb–Nb (2.99 Å) bonds per nm², for the two new faces together.", "The slab's two sides differ, so its energy and stress are their means, and any pair of numbers is in the order of the terminations.", "The slab is bare and stoichiometric. A learned potential (PET-OMat) chose its cut and starting positions, from which r²SCAN relaxed it, with its middle held. A reconstruction may have been missed, and no other thickness was tried.", "The remaining notes are on the crystal's structure and ground state.", "r²SCAN puts the magnetic metals Cr, Fe and Co too low in energy beside many of their compounds, so one that has been made can seem unstable, most of all where that element is among its competing phases."], "values": {"mean_surface_energy_J_per_m2": 3.29, "work_function_eV": [4.18, 4.34], "mean_tensile_surface_stress_averaged_over_directions_N_per_m": 3.3, "outer_atoms_move_out_from_slab_middle_A": [{"Cr": -0.26}, {"Nb": -0.09, "Cr": -0.12}]}, "structure": {"origin_choice": 2, "cell": {"a": 6.914}, "sites": [["Nb", "8a", 0.125, 0.125, 0.125], ["Cr", "16d", 0.5, 0.5, 0.5]], "relaxed_in": "r²SCAN", "starting_structure": "a measured one from the Crystallography Open Database", "slab": {"atoms": 30, "thickness_A": 12.2, "surface_cell": {"a": 4.89, "b": 6.91, "gamma": 90.0}}}, "ground_state": {"method": "r²SCAN", "program": "dft", "energy_above_hull_meV_per_atom": 151, "magnetic_order": "none"}, "notes_on_the_results": {"notes": ["Another cut of this face gives 3.29 J/m², as the mean of its two sides.", "Another cut of this face gives 3.33 J/m²."]}, "run_times": {"this_property": ["The learned potential PET-OMat, first guess at the structure, which DFT may not use (6 atoms): 11 s on 4 vCPUs (Intel Xeon).", "The learned potential PET-OMat, screening and relaxations of candidate slabs, 4 runs (at most 112 atoms): from 42 s (1 face) to 2.9 min (7 faces) on 16 vCPUs (AMD EPYC), summing to 5.7 min.", "r²SCAN relaxation in a fixed cell, 7 runs (cell with vacuum): from 1.8 min (24 atoms, 64 k-points, 6 steps) to 36 min (60 atoms, 24 k-points, 8 steps) on 16 vCPUs, summing to 96 min.", "r²SCAN single point, 10 runs: from 41 s (24 atoms, 144 k-points, cell with vacuum) to 8.2 min (60 atoms, 48 k-points, cell with vacuum) on 16 vCPUs, summing to 26 min.", "r²SCAN single point, 3 runs (6 atoms): from 59 s (2,736 k-points) to 3.5 min (2,592 k-points) on 4 vCPUs, summing to 5.7 min.", "Together these used 35 vCPU-hours.", "These runs were for 7 cuts of its faces together."]}}